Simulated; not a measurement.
{"formula": "FePdBr5", "space_group": "C2/c", "property": "effective masses", "method": {"name": "r²SCAN+U+rVV10 without spin–orbit coupling or phonons, as the bare bands' conductivity masses, averaged over each edge's carriers at 300 K", "program": "The DFT code and BoltzTraP2 26.3.1", "known_error": "We have no test on magnets, whose masses depend strongly on the functional and the U."}, "notes": ["A carrier's mass is the harmonic mean over directions.", "The distance to the next band is the least at one k-point, among the states within 0.1 eV of the edge.", "The moments are held in their order, which a real crystal may have lost at 300 K. Another order, even of nearly the same energy, can halve or double a heavy mass.", "Values are capped at 50 mₑ. A heavier mass is only rough, and the interpolation's noise can make it far too light.", "These masses can depend strongly on the U, and with the same U two codes differed by a quarter in one of our tests. Real carriers in such a crystal may hop as small polarons, which are left out.", "The remaining notes are on the crystal's structure and ground state.", "In our tests on five chlorides and bromides, the gap in r²SCAN with a U was up to 1.5 eV too narrow.", "r²SCAN+U+rVV10 can choose the wrong magnetic order, or give one to a crystal that really has none."], "caution": "Some of these results are doubtful; see the notes after them.", "structure": {"cell": {"a": 9.07, "b": 11.948, "c": 8.846, "beta": 116.34}, "sites": [["Fe", "4e", 0, 0.3963, 0.25], ["Pd", "4a", 0, 0, 0], ["Br", "4e", 0, 0.9067, 0.25], ["Br", "8f", 0.0123, 0.2838, 0.4657], ["Br", "8f", 0.2079, 0.4565, 0.8379]], "relaxed_in": "r²SCAN+U+rVV10 (U = 2.5 eV on Fe)", "starting_structure": "a calculated one from the Alexandria database"}, "values": {"electron_mass_mₑ": 1.1, "electron_masses_by_direction_mₑ": {"normal to the bc plane": 0.43, "along c": 2.6, "along b": "over 50"}, "electron_mass_within_layers_mₑ": 0.74, "electron_density_of_states_mass_mₑ": 2.5, "effective_density_of_conduction_states_at_300_K_per_cm3": 9.7e+19, "distance_to_the_next_conduction_band_of_its_spin_eV": 0.03, "hole_mass_mₑ": 2.3, "hole_masses_by_direction_mₑ": {"along b": 1.3, "along [101]": 3.0, "at 3° from [10−1]": 4.9}, "hole_mass_within_layers_mₑ": 3.7, "hole_density_of_states_mass_mₑ": 2.5, "effective_density_of_valence_states_at_300_K_per_cm3": 9.7e+19, "distance_to_the_next_valence_band_of_its_spin_eV": 0.01}, "ground_state": {"method": "r²SCAN+U+rVV10", "program": "dft", "energy_above_hull_meV_per_atom": 126, "magnetic_order": "antiferromagnetic"}, "notes_on_the_results": {"notes": ["Electrons: 0.43 mₑ normal to the bc plane, 2.63 along c and 89 along b, with a harmonic mean of 1.11. Within the layers the mass runs from 0.43 mₑ normal to the bc plane to 2.63 along c, with a harmonic mean of 0.74. Their density-of-states mass, with all bands and valleys, is 2.47 mₑ. At the edge's own wavevector, the next band of its spin lies 0.07 eV higher. Among the states within 0.1 eV of the edge, that vertical distance falls to about 0.03 eV.", "The gap of these bands, 0.72 eV, is well under HSE06's, 1.52, but HSE06 can overstate the gaps of such compounds, so either may be the nearer.", "The magnetic cell is twice as large as the crystal's primitive cell. That folds the bands, so the next band can be the same one, brought from another wavevector.", "The remaining notes are on the crystal's structure and ground state.", "The crystal's relaxation moved far from the starting structure."]}, "run_times": {"this_property": ["r²SCAN+U+rVV10 single point with band energies, 8 runs (28 atoms, 48 k-points, spin-polarised): from 31 s (bands at 24 k-points) to 1.7 min (bands at 255 k-points) on 16 vCPUs (AMD EPYC), summing to 11 min.", "BoltzTraP2, band interpolation and Boltzmann transport (28 atoms, 20 bands, 670 irreducible k-points): 11 s on 4 vCPUs (AMD EPYC).", "Together these used 3.1 vCPU-hours."]}}